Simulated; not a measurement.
{"formula": "Tl3BiPu2Se6", "space_group": "C2/m", "property": "effective masses", "method": {"name": "r²SCAN+rVV10 without spin–orbit coupling or phonons, as the bare bands' conductivity masses, averaged over each edge's carriers at 300 K", "program": "The DFT code and BoltzTraP2 26.3.1"}, "notes": ["A carrier's mass is the harmonic mean over directions.", "The distance to the next band is the least at one k-point, among the states within 0.1 eV of the edge.", "The moments are held in their order, which a real crystal may have lost at 300 K. Another order, even of nearly the same energy, can halve or double a heavy mass.", "In reality an actinide's 5f bands are much changed by spin–orbit coupling and by correlation, which are left out, so the figures for any edge that is made of them are only a rough guide.", "The remaining notes are on the crystal's structure and ground state.", "A partly filled 5f shell has several states in r²SCAN, and a calculation can end in one that is up to 0.1 eV per atom above the lowest, with another gap and another ranking of the magnetic orders.", "r²SCAN puts the filled 5f levels of plutonium too high and the empty ones too low, so the real gap may be much wider than r²SCAN's.", "The ground state's band edges weren't searched for again with spin–orbit coupling, so its gap with that may be too wide. The ground state's two gaps alone don't show whether spin–orbit coupling has inverted the bands.", "With spin–orbit coupling a gap in r²SCAN+rVV10 is usually too narrow, unless the bands are inverted, so it needn't be nearer the real one than the gap without.", "r²SCAN+rVV10 can choose the wrong magnetic order, or give one to a crystal that really has none."], "caution": "Some of these results are doubtful; see the notes after them.", "values": {"electron_mass_mₑ": 10, "electron_masses_by_direction_mₑ": {"at 2° from a": 4.4, "at 2° from the normal to the ab plane": 29, "along b": 36}, "electron_density_of_states_mass_mₑ": 7.7, "effective_density_of_conduction_states_at_300_K_per_cm3": 5.3e+20, "distance_to_the_next_conduction_band_of_its_spin_eV": 0.02, "hole_mass_mₑ": 6.3, "hole_masses_by_direction_mₑ": {"at 14° from the normal to the bc plane": 3.6, "along b": 9.6, "at 14° from c": 10}, "hole_density_of_states_mass_mₑ": 4.3, "effective_density_of_valence_states_at_300_K_per_cm3": 2.2e+20, "distance_to_the_next_valence_band_of_its_spin_eV": 0.01}, "structure": {"cell": {"a": 7.334, "b": 12.886, "c": 7.974, "beta": 108.27}, "sites": [["Tl", "2a", 0, 0, 0], ["Tl", "4g", 0, 0.3321, 0], ["Bi", "2d", 0, 0.5, 0.5], ["Pu", "4h", 0, 0.1663, 0.5], ["Se", "4i", 0.2341, 0, 0.7129], ["Se", "8j", 0.2382, 0.3328, 0.7108]], "relaxed_in": "r²SCAN+rVV10", "starting_structure": "a calculated one from the Alexandria database"}, "ground_state": {"method": "r²SCAN+rVV10", "program": "dft", "energy_above_hull_meV_per_atom": 2, "magnetic_order": "antiferromagnetic"}, "notes_on_the_results": {"notes": ["Spin–orbit coupling, which is left out, takes much of r²SCAN+rVV10's gap, so the real masses may be far from these, and even several times lighter.", "The gap of these bands, 0.77 eV, is well under HSE06's, 1.45, so their edges may be other states than the real ones, or have other shapes.", "The magnetic cell is twice as large as the crystal's primitive cell. That folds the bands, so the next band can be the same one, brought from another wavevector.", "The remaining notes are on the crystal's structure and ground state.", "The ground state's moments on plutonium are the spins alone, without the orbital moments that spin–orbit coupling brings. The real moments on plutonium, and their order, may be quite different, or they may vanish."], "on_the_method": {"known_error": "We have no test on magnets or on bands as narrow as its electrons' and holes', whose masses depend strongly on the functional, and whose real carriers often hop as small polarons."}}, "run_times": {"this_property": ["r²SCAN+rVV10 single point with band energies, 5 runs (24 atoms, 75 k-points, spin-polarised): from 5.9 min (bands at 27 k-points) to 15 min (bands at 244 k-points) on 16 vCPUs (Intel Xeon), summing to 54 min.", "BoltzTraP2, band interpolation and Boltzmann transport (24 atoms, 22 bands, 429 irreducible k-points): 5 s on 4 vCPUs (Intel Xeon).", "Together these used 15 vCPU-hours."]}}